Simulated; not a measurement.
{"material": "amorphous Zr₀.₈Si₀.₂O₂ on InP", "family": "amorphous insulators on silicon, germanium and other cubic channels", "design": {"channel": "InP", "host": "Zr", "guest": "Si", "share": 0.2, "nitrogen": 0}, "what": "one periodic stack of amorphous Zr₀.₈Si₀.₂O₂ and InP(001), with two interfaces", "formula": "In48Zr36O102P40Si9", "method": "A stack is periodic, with two abrupt interfaces on InP(001), and has no native oxide, interlayer, hydrogen or fixed charge. Both of the channel's faces end in In. The insulator has just enough extra anions to take the electrons of the faces' cut bonds. The insulator was melted and quenched between the faces by the learned potential PET-MAD, with every mass set to 25 u, under restraints that keep the channel whole, its back bonds free of anions, the anions apart and the film unpolarised. Then r²SCAN relaxed it for up to about eight steps at one k-point, with the channel's inner planes held, and lined up the two sides by the potentials at their atoms. The insulator's edges are medians over 6 cells of the glass alone, which PET-MAD quenched and r²SCAN relaxed. They are from PBE0 with 1/ε∞ of exact exchange, in one snapshot of PET-MAD's zero-point and 300 K vibrations. The channel's edges are HSE06's at r²SCAN's lattice, with the valence edge raised as spin–orbit coupling raises r²SCAN's. The code is our DFT code, but for the channel's lattice and spin–orbit shift and the glass's ε∞, which are VASP's.", "check_against_measurements": {"summary": "This method failed its check, against internal photoemission from one group on 12 channels and photoemission from seven groups on silicon. Between channels, a change in the insulator's conduction edge over the channel's valence edge was 0.68 eV off (root mean square), where 0.5 was allowed and predicting no change gives 0.70. A change of insulator was 0.69 eV off for electrons, against 0.64, and 0.87 for holes, against 0.92. Without silica, both were about twice as far off as predicting no change. Against internal photoemission, the conduction edges of insulators other than silica lay 0.5 eV too low on silicon, on average, and 0.5 eV too high on germanium. Barriers for holes were 0.7 eV too high on average, and Al₂O₃'s and HfO₂'s on silicon 0.9 to 2.3 eV too high. Nine of the alloy channels weren't compared, SiGe among them. The channel's gap, which the barrier for electrons subtracts, is unchecked, as are the density, the permittivity and the bonds.", "properties": {}}, "caveats": ["The potential feels no long-range field, and it sets where the ions near the interface end up, and so the interface's dipole. Melting eight pairs again in r²SCAN moved their mean barriers by up to 0.7 eV, and the standard errors leave that out.", "A stack has a gap if r²SCAN gives it over 0.3 eV at its one k-point. The others are averaged in, and the mean is unsound if they are the majority.", "By our own rule, a cell is partly crystallised if its cations' strongest Bragg peak is over half a perfect crystal's. Glassy ones have 0.15 to 0.4 of it, and some lie between.", "The hybrid's gaps of these glasses can miss those of real films by about 2 eV either way. Silica's is 9.9 eV against a measured 8.9 (Afanas'ev and Stesmans, 2000)."], "this_stack": {"electron_barrier_ev": 2.74, "hole_barrier_ev": 2.03, "r2scan_gap_at_one_k_point_ev": 1.52}, "mean_of_all_stacks": {"electron_barrier_ev": 2.471, "hole_barrier_ev": 2.301, "percent_with_a_gap": 100.0}, "partly_crystallised": false, "strongest_bragg_peak_of_the_cations": 0.209, "mean_atom_of_the_channel_faces": {"bonds_to_insulator_anions": 2.312, "bonds_to_insulator_cations": 0.0, "bonds_along_the_face": 0.0, "share_with_under_four_bonds": 0.0}, "largest_force_left_ev_angstrom": 0.115, "quench_ps": 13.8, "structure_from_learned_potential": {"lattice_angstrom": [[11.81, 0.0, 0.0], [0.0, 11.81, 0.0], [0.0, 0.0, 30.458]], "sites_fractional": [["In", 0.9944, 0.032, 0.4921], ["In", 0.2398, 0.2299, 0.491], ["In", 0.9837, 0.4966, 0.4925], ["In", 0.2518, 0.779, 0.4801], ["In", 0.4785, 0.9725, 0.5052], ["In", 0.7759, 0.2695, 0.4834], ["In", 0.5068, 0.517, 0.4894], ["In", 0.7257, 0.7312, 0.4844], ["P", 0.126, 0.3783, 0.4454], ["P", 0.3831, 0.1181, 0.4462], ["P", 0.1179, 0.8947, 0.4359], ["P", 0.376, 0.6319, 0.4379], ["P", 0.6242, 0.3796, 0.4377], ["P", 0.8766, 0.1287, 0.4309], ["P", 0.6166, 0.8816, 0.4441], ["P", 0.8782, 0.6283, 0.4371], ["In", 0.0053, 0.2555, 0.3876], ["In", 0.2549, 0.0045, 0.389], ["In", 0.0036, 0.755, 0.3889], ["In", 0.2516, 0.502, 0.3903], ["In", 0.502, 0.25, 0.391], ["In", 0.7471, 0.998, 0.3888], ["In", 0.5019, 0.7535, 0.3887], ["In", 0.7511, 0.5007, 0.3886], ["P", 0.125, 0.125, 0.3393], ["P", 0.375, 0.375, 0.3393], ["P", 0.125, 0.625, 0.3393], ["P", 0.375, 0.875, 0.3393], ["P", 0.625, 0.125, 0.3393], ["P", 0.875, 0.375, 0.3393], ["P", 0.625, 0.625, 0.3393], ["P", 0.875, 0.875, 0.3393], ["In", 0.0, 0.0, 0.2908], ["In", 0.25, 0.25, 0.2908], ["In", 0.0, 0.5, 0.2908], ["In", 0.25, 0.75, 0.2908], ["In", 0.5, 0.0, 0.2908], ["In", 0.75, 0.25, 0.2908], ["In", 0.5, 0.5, 0.2908], ["In", 0.75, 0.75, 0.2908], ["P", 0.125, 0.375, 0.2423], ["P", 0.375, 0.125, 0.2423], ["P", 0.125, 0.875, 0.2423], ["P", 0.375, 0.625, 0.2423], ["P", 0.625, 0.375, 0.2423], ["P", 0.875, 0.125, 0.2423], ["P", 0.625, 0.875, 0.2423], ["P", 0.875, 0.625, 0.2423], ["In", 0.0, 0.25, 0.1939], ["In", 0.25, 0.0, 0.1939], ["In", 0.0, 0.75, 0.1939], ["In", 0.25, 0.5, 0.1939], ["In", 0.5, 0.25, 0.1939], ["In", 0.75, 0.0, 0.1939], ["In", 0.5, 0.75, 0.1939], ["In", 0.75, 0.5, 0.1939], ["P", 0.125, 0.125, 0.1454], ["P", 0.375, 0.375, 0.1454], ["P", 0.125, 0.625, 0.1454], ["P", 0.375, 0.875, 0.1454], ["P", 0.625, 0.125, 0.1454], ["P", 0.875, 0.375, 0.1454], ["P", 0.625, 0.625, 0.1454], ["P", 0.875, 0.875, 0.1454], ["In", 0.0007, 0.0006, 0.0964], ["In", 0.25, 0.2471, 0.0965], ["In", 0.9997, 0.5043, 0.0971], ["In", 0.2459, 0.7554, 0.0952], ["In", 0.5065, 0.9948, 0.0966], ["In", 0.7507, 0.2493, 0.0969], ["In", 0.4989, 0.5073, 0.0966], ["In", 0.7527, 0.7449, 0.0945], ["P", 0.1144, 0.369, 0.051], ["P", 0.3836, 0.1233, 0.0497], ["P", 0.1365, 0.8949, 0.0453], ["P", 0.3709, 0.6295, 0.0455], ["P", 0.6389, 0.391, 0.0512], ["P", 0.8699, 0.1192, 0.0474], ["P", 0.6214, 0.8649, 0.0449], ["P", 0.8907, 0.6327, 0.0436], ["In", 0.0001, 0.2371, 0.9989], ["In", 0.2595, 0.0271, 0.9918], ["In", 0.0128, 0.7742, 0.9963], ["In", 0.257, 0.4757, 0.0073], ["In", 0.5011, 0.2684, 0.0113], ["In", 0.7647, 0.9777, 0.9991], ["In", 0.4623, 0.7768, 0.9945], ["In", 0.7856, 0.48, 0.9987], ["O", 0.3432, 0.1095, 0.6641], ["Zr", 0.9255, 0.2893, 0.6464], ["Si", 0.9174, 0.8898, 0.9092], ["O", 0.8926, 0.2357, 0.8346], ["Si", 0.2481, 0.6241, 0.5609], ["O", 0.6002, 0.1621, 0.678], ["O", 0.5209, 0.3327, 0.8751], ["O", 0.0094, 0.1634, 0.6816], ["Zr", 0.1286, 0.1711, 0.5886], ["O", 0.6504, 0.9485, 0.7245], ["O", 0.0488, 0.3381, 0.8847], ["O", 0.9434, 0.6241, 0.6805], ["O", 0.9676, 0.4283, 0.7825], ["O", 0.2621, 0.7536, 0.6878], ["Zr", 0.4712, 0.1671, 0.8295], ["O", 0.8013, 0.1437, 0.7666], ["O", 0.1483, 0.7111, 0.9562], ["O", 0.5805, 0.791, 0.5586], ["Zr", 0.25, 0.9611, 0.6848], ["O", 0.0169, 0.8984, 0.5339], ["O", 0.1235, 0.1263, 0.5243], ["O", 0.7896, 0.4333, 0.8843], ["Zr", 0.7928, 0.1197, 0.5755], ["O", 0.0511, 0.8618, 0.9055], ["O", 0.8946, 0.975, 0.7136], ["O", 0.0615, 0.3289, 0.6067], ["O", 0.3426, 0.7314, 0.8892], ["O", 0.988, 0.575, 0.9275], ["Si", 0.6089, 0.621, 0.9242], ["O", 0.1586, 0.6879, 0.5287], ["Zr", 0.8409, 0.3116, 0.7653], ["O", 0.5369, 0.5156, 0.7999], ["O", 0.4767, 0.6557, 0.7214], ["O", 0.294, 0.2696, 0.8997], ["O", 0.1779, 0.0835, 0.7309], ["O", 0.7315, 0.1757, 0.8916], ["O", 0.5665, 0.7527, 0.9354], ["Zr", 0.0396, 0.5178, 0.624], ["Zr", 0.0926, 0.7182, 0.6905], ["Zr", 0.621, 0.6027, 0.7509], ["O", 0.6465, 0.4691, 0.6848], ["O", 0.6854, 0.7115, 0.6973], ["Zr", 0.6234, 0.8985, 0.7914], ["O", 0.6555, 0.5858, 0.5157], ["Zr", 0.9326, 0.6089, 0.7688], ["O", 0.9619, 0.1295, 0.601], ["O", 0.6499, 0.4204, 0.5859], ["Zr", 0.3687, 0.4557, 0.7894], ["O", 0.7294, 0.9741, 0.5577], ["O", 0.9023, 0.8592, 0.6134], ["O", 0.7726, 0.2608, 0.6155], ["O", 0.9023, 0.9019, 0.9653], ["O", 0.1368, 0.1573, 0.8407], ["Zr", 0.9866, 0.7605, 0.565], ["O", 0.1586, 0.6283, 0.8742], ["Zr", 0.6492, 0.3214, 0.6543], ["Zr", 0.0709, 0.3138, 0.82], ["O", 0.427, 0.3035, 0.794], ["O", 0.5228, 0.2537, 0.6059], ["O", 0.0196, 0.9699, 0.7886], ["O", 0.4769, 0.8636, 0.7529], ["O", 0.9805, 0.1734, 0.9336], ["O", 0.8758, 0.3524, 0.9686], ["Zr", 0.6364, 0.4376, 0.8488], ["Zr", 0.1496, 0.45, 0.7241], ["O", 0.3843, 0.3734, 0.9806], ["O", 0.6059, 0.9061, 0.6364], ["Zr", 0.7203, 0.8349, 0.5936], ["Si", 0.6266, 0.1327, 0.9231], ["O", 0.6614, 0.2226, 0.5376], ["O", 0.725, 0.5963, 0.9526], ["O", 0.3228, 0.4955, 0.7277], ["O", 0.7413, 0.6546, 0.6123], ["Zr", 0.546, 0.8139, 0.6914], ["O", 0.2136, 0.5006, 0.9415], ["O", 0.0288, 0.2278, 0.7618], ["O", 0.88, 0.1548, 0.5231], ["O", 0.3499, 0.0722, 0.8112], ["O", 0.3543, 0.5531, 0.5371], ["O", 0.6538, 0.7326, 0.7877], ["O", 0.305, 0.7053, 0.5971], ["O", 0.821, 0.736, 0.5421], ["Zr", 0.5551, 0.9055, 0.8954], ["Zr", 0.3904, 0.4004, 0.9138], ["O", 0.4601, 0.0085, 0.5741], ["Zr", 0.1785, 0.0259, 0.7976], ["O", 0.4842, 0.7097, 0.6416], ["O", 0.7092, 0.3597, 0.7995], ["Zr", 0.8837, 0.2905, 0.9015], ["O", 0.8433, 0.7769, 0.9007], ["O", 0.6597, 0.6101, 0.8742], ["O", 0.4804, 0.3715, 0.5342], ["Zr", 0.7932, 0.0783, 0.833], ["O", 0.2671, 0.2646, 0.5615], ["O", 0.6135, 0.0867, 0.8091], ["O", 0.3143, 0.6577, 0.8068], ["O", 0.4812, 0.874, 0.8381], ["O", 0.5172, 0.0861, 0.8937], ["Si", 0.5832, 0.3144, 0.5627], ["O", 0.0861, 0.889, 0.6831], ["O", 0.404, 0.912, 0.656], ["O", 0.1497, 0.0357, 0.6289], ["O", 0.3577, 0.8871, 0.9606], ["O", 0.5992, 0.2253, 0.9591], ["Zr", 0.7815, 0.5829, 0.6704], ["O", 0.9017, 0.6231, 0.8311], ["Zr", 0.4405, 0.8229, 0.5914], ["O", 0.3897, 0.4667, 0.6349], ["O", 0.1677, 0.1806, 0.98], ["O", 0.5109, 0.5298, 0.9309], ["Zr", 0.7779, 0.5378, 0.5628], ["O", 0.8606, 0.4655, 0.6235], ["Zr", 0.3584, 0.6122, 0.6719], ["O", 0.2534, 0.9043, 0.753], ["O", 0.198, 0.4055, 0.7925], ["Zr", 0.4815, 0.0738, 0.6362], ["O", 0.84, 0.413, 0.517], ["Si", 0.2921, 0.6316, 0.8589], ["O", 0.7924, 0.2818, 0.6994], ["O", 0.8873, 0.9987, 0.8798], ["Zr", 0.3445, 0.4115, 0.5789], ["O", 0.0952, 0.6105, 0.747], ["O", 0.1737, 0.5529, 0.669], ["Si", 0.1038, 0.1943, 0.7188], ["Zr", 0.1509, 0.1813, 0.9105], ["O", 0.3653, 0.8455, 0.5252], ["O", 0.9468, 0.7782, 0.75], ["Zr", 0.846, 0.6112, 0.8905], ["O", 0.7888, 0.5434, 0.7428], ["Si", 0.1229, 0.5977, 0.9252], ["O", 0.8055, 0.9303, 0.7911], ["O", 0.1901, 0.5086, 0.5817], ["O", 0.6821, 0.9281, 0.8596], ["O", 0.9626, 0.5705, 0.5578], ["Si", 0.9201, 0.9105, 0.7606], ["O", 0.3448, 0.5036, 0.861], ["O", 0.2295, 0.8916, 0.84], ["Zr", 0.7439, 0.0793, 0.7071], ["O", 0.0685, 0.6943, 0.6191], ["O", 0.1895, 0.2919, 0.7048], ["O", 0.6563, 0.0081, 0.946], ["O", 0.0045, 0.4103, 0.6843], ["Zr", 0.3522, 0.8253, 0.7955], ["Zr", 0.9716, 0.9914, 0.6493], ["O", 0.2189, 0.0219, 0.9213], ["O", 0.8037, 0.054, 0.6455], ["Zr", 0.2183, 0.8543, 0.9058]]}, "structure_after_r2scan": {"lattice_angstrom": [[11.81, 0.0, 0.0], [0.0, 11.81, 0.0], [0.0, 0.0, 30.458]], "sites_fractional": [["In", 0.9836, 0.0239, 0.4908], ["In", 0.2327, 0.2183, 0.4913], ["In", 0.9779, 0.4894, 0.4916], ["In", 0.2461, 0.7745, 0.4802], ["In", 0.4813, 0.9631, 0.5063], ["In", 0.7677, 0.26, 0.4828], ["In", 0.4968, 0.5086, 0.4894], ["In", 0.7201, 0.7215, 0.4832], ["P", 0.1244, 0.373, 0.4457], ["P", 0.3814, 0.112, 0.4468], ["P", 0.1151, 0.8926, 0.4357], ["P", 0.3722, 0.6298, 0.4377], ["P", 0.6183, 0.3756, 0.4378], ["P", 0.8735, 0.1266, 0.4294], ["P", 0.6148, 0.8771, 0.4438], ["P", 0.8764, 0.6238, 0.4365], ["In", 0.0047, 0.2543, 0.3879], ["In", 0.2536, 0.0024, 0.3895], ["In", 0.0021, 0.7529, 0.389], ["In", 0.2492, 0.4991, 0.3906], ["In", 0.4976, 0.246, 0.3914], ["In", 0.7441, 0.9949, 0.3886], ["In", 0.499, 0.7508, 0.3889], ["In", 0.7474, 0.4965, 0.3891], ["P", 0.125, 0.125, 0.3393], ["P", 0.375, 0.375, 0.3393], ["P", 0.125, 0.625, 0.3393], ["P", 0.375, 0.875, 0.3393], ["P", 0.625, 0.125, 0.3393], ["P", 0.875, 0.375, 0.3393], ["P", 0.625, 0.625, 0.3393], ["P", 0.875, 0.875, 0.3393], ["In", 0.0, 0.0, 0.2908], ["In", 0.25, 0.25, 0.2908], ["In", 0.0, 0.5, 0.2908], ["In", 0.25, 0.75, 0.2908], ["In", 0.5, 0.0, 0.2908], ["In", 0.75, 0.25, 0.2908], ["In", 0.5, 0.5, 0.2908], ["In", 0.75, 0.75, 0.2908], ["P", 0.125, 0.375, 0.2423], ["P", 0.375, 0.125, 0.2423], ["P", 0.125, 0.875, 0.2423], ["P", 0.375, 0.625, 0.2423], ["P", 0.625, 0.375, 0.2423], ["P", 0.875, 0.125, 0.2423], ["P", 0.625, 0.875, 0.2423], ["P", 0.875, 0.625, 0.2423], ["In", 0.0, 0.25, 0.1939], ["In", 0.25, 0.0, 0.1939], ["In", 0.0, 0.75, 0.1939], ["In", 0.25, 0.5, 0.1939], ["In", 0.5, 0.25, 0.1939], ["In", 0.75, 0.0, 0.1939], ["In", 0.5, 0.75, 0.1939], ["In", 0.75, 0.5, 0.1939], ["P", 0.125, 0.125, 0.1454], ["P", 0.375, 0.375, 0.1454], ["P", 0.125, 0.625, 0.1454], ["P", 0.375, 0.875, 0.1454], ["P", 0.625, 0.125, 0.1454], ["P", 0.875, 0.375, 0.1454], ["P", 0.625, 0.625, 0.1454], ["P", 0.875, 0.875, 0.1454], ["In", 0.0009, 0.9994, 0.0954], ["In", 0.2495, 0.2467, 0.0961], ["In", 1.0, 0.5036, 0.0965], ["In", 0.2455, 0.7545, 0.0947], ["In", 0.5055, 0.9951, 0.096], ["In", 0.7504, 0.2487, 0.0968], ["In", 0.4993, 0.5059, 0.0963], ["In", 0.7517, 0.7445, 0.0942], ["P", 0.111, 0.3647, 0.0497], ["P", 0.3801, 0.1207, 0.0478], ["P", 0.134, 0.8904, 0.0429], ["P", 0.368, 0.6249, 0.0443], ["P", 0.6375, 0.3886, 0.0497], ["P", 0.8648, 0.1147, 0.0464], ["P", 0.6167, 0.8613, 0.0435], ["P", 0.8876, 0.6305, 0.0422], ["In", 0.994, 0.2322, 0.9975], ["In", 0.2569, 0.0209, 0.9894], ["In", 0.0071, 0.7703, 0.9936], ["In", 0.2532, 0.4713, 0.0056], ["In", 0.4984, 0.2669, 0.0098], ["In", 0.7579, 0.9741, 0.9971], ["In", 0.4583, 0.7715, 0.9931], ["In", 0.7839, 0.4776, 0.9968], ["O", 0.3246, 0.0971, 0.661], ["Zr", 0.9108, 0.2779, 0.645], ["Si", 0.9097, 0.8826, 0.9072], ["O", 0.8801, 0.2267, 0.8329], ["Si", 0.2385, 0.6122, 0.5586], ["O", 0.5869, 0.1471, 0.6778], ["O", 0.503, 0.3144, 0.8689], ["O", 0.997, 0.1511, 0.6796], ["Zr", 0.1153, 0.1591, 0.5881], ["O", 0.6407, 0.9314, 0.7234], ["O", 0.0358, 0.3264, 0.8832], ["O", 0.9332, 0.6109, 0.6761], ["O", 0.9572, 0.4161, 0.7807], ["O", 0.2507, 0.7386, 0.6858], ["Zr", 0.4632, 0.1568, 0.8252], ["O", 0.7883, 0.1353, 0.7651], ["O", 0.1403, 0.703, 0.9531], ["O", 0.5717, 0.7778, 0.5569], ["Zr", 0.2369, 0.9483, 0.6836], ["O", 0.0039, 0.8824, 0.529], ["O", 0.1114, 0.1176, 0.5235], ["O", 0.7776, 0.4239, 0.8839], ["Zr", 0.7779, 0.1058, 0.5746], ["O", 0.0437, 0.8555, 0.9038], ["O", 0.8828, 0.962, 0.7127], ["O", 0.0479, 0.3177, 0.6053], ["O", 0.3263, 0.7127, 0.8878], ["O", 0.9774, 0.5642, 0.9287], ["Si", 0.6039, 0.6116, 0.9198], ["O", 0.1493, 0.675, 0.5257], ["Zr", 0.8258, 0.3044, 0.7645], ["O", 0.5228, 0.5037, 0.7997], ["O", 0.4668, 0.6399, 0.7209], ["O", 0.2788, 0.2572, 0.8979], ["O", 0.1642, 0.0698, 0.7294], ["O", 0.7189, 0.1664, 0.8892], ["O", 0.5527, 0.738, 0.9324], ["Zr", 0.0289, 0.5046, 0.6225], ["Zr", 0.082, 0.7046, 0.6877], ["Zr", 0.6107, 0.5837, 0.7494], ["O", 0.6319, 0.4565, 0.6837], ["O", 0.6741, 0.6933, 0.6954], ["Zr", 0.614, 0.8805, 0.7909], ["O", 0.6489, 0.575, 0.5135], ["Zr", 0.9222, 0.5956, 0.768], ["O", 0.9474, 0.118, 0.5997], ["O", 0.6398, 0.4084, 0.5834], ["Zr", 0.3566, 0.438, 0.7877], ["O", 0.7159, 0.9598, 0.5556], ["O", 0.8939, 0.8486, 0.6109], ["O", 0.7566, 0.2463, 0.6148], ["O", 0.8938, 0.8967, 0.9627], ["O", 0.1229, 0.1432, 0.8391], ["Zr", 0.9784, 0.7485, 0.5631], ["O", 0.1416, 0.6098, 0.8721], ["Zr", 0.6344, 0.3072, 0.6545], ["Zr", 0.0575, 0.2996, 0.8187], ["O", 0.419, 0.2873, 0.7862], ["O", 0.5114, 0.2418, 0.6049], ["O", 0.0115, 0.9528, 0.7865], ["O", 0.468, 0.8473, 0.7529], ["O", 0.9671, 0.1628, 0.9327], ["O", 0.8675, 0.3451, 0.9668], ["Zr", 0.6211, 0.4312, 0.8504], ["Zr", 0.136, 0.4346, 0.7226], ["O", 0.3813, 0.3711, 0.9778], ["O", 0.5951, 0.8863, 0.6348], ["Zr", 0.7121, 0.8208, 0.5926], ["Si", 0.6131, 0.1249, 0.9205], ["O", 0.6482, 0.2097, 0.5359], ["O", 0.7159, 0.5894, 0.9504], ["O", 0.3104, 0.4814, 0.7268], ["O", 0.7323, 0.6407, 0.6108], ["Zr", 0.536, 0.7976, 0.691], ["O", 0.2038, 0.4908, 0.9404], ["O", 0.0161, 0.2168, 0.7597], ["O", 0.865, 0.1405, 0.5223], ["O", 0.3393, 0.0622, 0.8088], ["O", 0.3437, 0.5395, 0.5348], ["O", 0.6478, 0.7167, 0.7844], ["O", 0.2961, 0.6964, 0.5932], ["O", 0.812, 0.7244, 0.5412], ["Zr", 0.5427, 0.896, 0.8945], ["Zr", 0.3796, 0.383, 0.9108], ["O", 0.4545, 0.997, 0.5746], ["Zr", 0.169, 0.0123, 0.7965], ["O", 0.4706, 0.6957, 0.6411], ["O", 0.6967, 0.3556, 0.7999], ["Zr", 0.871, 0.2811, 0.9006], ["O", 0.8383, 0.768, 0.8985], ["O", 0.6591, 0.6079, 0.8703], ["O", 0.4683, 0.3589, 0.5329], ["Zr", 0.7805, 0.0682, 0.8311], ["O", 0.2553, 0.2525, 0.5615], ["O", 0.603, 0.0723, 0.806], ["O", 0.2967, 0.6434, 0.8052], ["O", 0.4701, 0.8571, 0.8378], ["O", 0.5068, 0.0755, 0.8904], ["Si", 0.5711, 0.3019, 0.5616], ["O", 0.0741, 0.8752, 0.6818], ["O", 0.3947, 0.9012, 0.6566], ["O", 0.1338, 0.02, 0.6268], ["O", 0.3584, 0.8806, 0.956], ["O", 0.581, 0.223, 0.9538], ["Zr", 0.7716, 0.5671, 0.6688], ["O", 0.8987, 0.6096, 0.8305], ["Zr", 0.4335, 0.8102, 0.5908], ["O", 0.3804, 0.4554, 0.6336], ["O", 0.1584, 0.1709, 0.9774], ["O", 0.517, 0.5065, 0.9181], ["Zr", 0.7669, 0.5245, 0.5612], ["O", 0.8484, 0.4497, 0.6216], ["Zr", 0.3469, 0.5965, 0.6719], ["O", 0.246, 0.8917, 0.7516], ["O", 0.1865, 0.3871, 0.7904], ["Zr", 0.4674, 0.0615, 0.6365], ["O", 0.8337, 0.4039, 0.515], ["Si", 0.275, 0.6144, 0.857], ["O", 0.7788, 0.2717, 0.698], ["O", 0.8779, 0.9899, 0.8771], ["Zr", 0.3334, 0.3991, 0.578], ["O", 0.0819, 0.5964, 0.7443], ["O", 0.1629, 0.5364, 0.6673], ["Si", 0.0909, 0.1812, 0.7172], ["Zr", 0.1365, 0.168, 0.9091], ["O", 0.3612, 0.841, 0.5239], ["O", 0.9309, 0.7637, 0.7483], ["Zr", 0.8396, 0.6022, 0.8893], ["O", 0.7808, 0.5265, 0.7408], ["Si", 0.1122, 0.5863, 0.9243], ["O", 0.795, 0.9194, 0.7899], ["O", 0.1803, 0.4976, 0.5799], ["O", 0.6704, 0.9169, 0.8584], ["O", 0.9535, 0.5592, 0.557], ["Si", 0.9089, 0.8963, 0.7595], ["O", 0.3282, 0.4865, 0.8588], ["O", 0.2211, 0.8794, 0.8387], ["Zr", 0.731, 0.0646, 0.7066], ["O", 0.0624, 0.6827, 0.6171], ["O", 0.177, 0.2779, 0.7022], ["O", 0.6442, 0.0028, 0.9449], ["O", 0.9909, 0.3982, 0.683], ["Zr", 0.3413, 0.8094, 0.7946], ["Zr", 0.959, 0.979, 0.6486], ["O", 0.211, 0.0113, 0.9197], ["O", 0.789, 0.0385, 0.6445], ["Zr", 0.2113, 0.8432, 0.9049]]}, "definitions": "The barrier for holes is the channel's valence edge less the insulator's, and that for electrons is the insulator's conduction edge less the channel's. By our own rule, the glass's valence edge passes over one filled level for every 20 anions, which in oxides usually puts it 0.2 to 0.7 eV under the highest, and with nitrogen can put it further. Its conduction edge passes over up to as many empty levels that are spread over fewer than ten atoms.", "run_times": ["r²SCAN and HSE06 on the channel's crystal in our DFT code (8 atoms): 28 s on 16 vCPUs (AMD EPYC).", "melt, quench and vibrations of the glass with PET-MAD, 6 runs (105 atoms): 1,976 to 2,163 s each on 4 vCPUs (AMD EPYC).", "r²SCAN relaxation of the glass in our DFT code, 6 runs (105 atoms): 172 to 545 s each on 16 vCPUs (AMD EPYC, Intel Xeon).", "levels of the glass in our DFT code, once with HSE06 and twice with dielectric-dependent PBE0, 6 runs (105 atoms): 219 to 463 s each on 16 vCPUs (AMD EPYC, Intel Xeon).", "melt and quench of the insulator on the channel with PET-MAD, 10 runs (235 atoms): 772 to 1,192 s each on 16 vCPUs (AMD EPYC, Intel Xeon).", "r²SCAN relaxation of the stack in our DFT code, 10 runs (235 atoms): 245 to 734 s each on 16 vCPUs (AMD EPYC, Intel Xeon)."]}